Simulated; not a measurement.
{"formula": "BiMnSnO6", "space_group": "P4_2nm", "property": "surface energy and band edges", "of": {"face": "(1 0 0)", "termination": "O, with 2 O at 0.13 Å, BiMnSn at 1.01 Å, 2 O at 1.89 Å, O at 2.03 Å, O at 2.37 Å and 2 O at 2.51 Å beneath it as cut"}, "method": {"name": "r²SCAN on a slab, with HSE06 for the band edges that are marked so", "program": "dft", "known_error": "Magnets with a gap are untested, and on ten faces of other crystals ionisation energies were on average 0.8 eV too low in r²SCAN and 0.4 eV off in HSE06, and up to 1.7 and 1.1 too low."}, "notes": ["The slab was started in the crystal's magnetic order, and no other was tried at the face.", "The moments are sizes, for each element's outermost atoms, however deep those lie. Each is within a sphere whose radius is about 0.4 of its atom's shortest bond, so a change in that bond at the face changes the value by that alone.", "The cut breaks 4.4 Bi–O (2.18 Å), 4.4 Mn–O (1.93 Å) and 4.4 Sn–O (2.08 Å) bonds per nm², for the two new faces together.", "The slab's atoms weren't shaken in DFT, so any distortion that orders the orbitals at the face may have been missed. In our tests with a U on six faces whose ions have a choice of orbitals, shaking lowered two surface energies, by 12 and 23%.", "The slab is bare and stoichiometric. A learned potential (PET-OMat) chose its cut and starting positions, from which r²SCAN relaxed it, with its middle held. A reconstruction may have been missed.", "The remaining notes are on the crystal's structure and ground state.", "A non-collinear magnetic order, of which none was calculated, may be lower.", "r²SCAN can choose the wrong magnetic order, or give one to a crystal that really has none."], "caution": "Some of these results are doubtful; see the notes after them.", "values": {"surface_energy_J_per_m2": 0.96, "ionisation_energy_eV": 6.35, "electron_affinity_eV": 6.22, "ionisation_energy_hse06_eV": 6.78, "electron_affinity_hse06_eV": 6.13, "gap_at_face_eV": 0.13, "tensile_surface_stress_averaged_over_directions_N_per_m": 0.4, "outer_atoms_move_out_from_slab_middle_A": {"O": 0.08}, "moment_within_spheres_of_topmost_atoms_μB": {"Mn": 1.76}, "their_moment_within_spheres_in_the_crystal_μB": {"Mn": 2.39}}, "structure": {"cell": {"a": 4.751, "c": 9.558}, "sites": [["Bi", "2a", 0, 0, 0], ["Mn", "2a", 0, 0, 0.3316], ["Sn", "2a", 0, 0, 0.6687], ["O", "4c", 0.1759, 0.1759, 0.4917], ["O", "4c", 0.1914, 0.1914, 0.1886], ["O", "4c", 0.2125, 0.2125, 0.8258]], "relaxed_in": "r²SCAN", "starting_structure": "a calculated one from the Alexandria database", "slab": {"atoms": 108, "thickness_A": 28.5, "surface_cell": {"a": 4.75, "b": 9.56, "gamma": 89.9}}}, "ground_state": {"method": "r²SCAN", "program": "dft", "energy_above_hull_meV_per_atom": 126, "magnetic_order": "antiferromagnetic"}, "notes_on_the_results": {"notes": ["In r²SCAN+U (U = 1.7 eV on Mn) the crystal is a metal. Here it's relaxed and cut without the U, which our slabs keep only for closed shells, or for magnets with a clear gap. The slab's d or f electrons may still have settled in other orbitals than the crystal's, which isn't checked directly.", "The values leave out spin–orbit coupling, which takes the crystal's gap from 0.13 to 0.11 eV, and can move both band edges.", "Another cut of this face gives 0.96 J/m².", "The remaining notes are on the crystal's structure and ground state.", "In its magnetic order, a distortion shifts atoms by up to 0.01 Å, which is averaged out in the structure that is given.", "The ground state's band edges weren't searched for again with spin–orbit coupling, so its gap with that may be too wide.", "Without a U, the gap in r²SCAN of a compound with moments on an open d shell can be several times too narrow."]}, "run_times": {"this_property": ["The learned potential PET-OMat, first guess at the structure, which DFT may not use (36 atoms): 10 s on 4 vCPUs (AMD EPYC).", "The learned potential PET-OMat, screening and relaxations of candidate slabs, 5 runs: from 10 s (at most 96 atoms) to 9.6 min (at most 200 atoms, 9 faces) on 16 vCPUs (AMD EPYC), summing to 16 min.", "r²SCAN single point, 16 runs (spin-polarised): from 35 s (72 atoms, 8 k-points, cell with vacuum) to 10 min (144 atoms, 9 k-points, cell with vacuum) on 16 vCPUs, summing to 62 min.", "r²SCAN single point, 4 runs (spin-polarised, cell with vacuum): from 16 min (216 atoms, 30 k-points) to 44 min (180 atoms, 36 k-points) on 32 vCPUs (Intel Xeon), summing to 1.9 h.", "r²SCAN relaxation in a fixed cell, 8 runs (spin-polarised, cell with vacuum): from 3.3 min (72 atoms, 15 k-points, 10 steps) to 19 min (216 atoms, 6 k-points, 8 steps) on 16 vCPUs, summing to 74 min.", "r²SCAN relaxation in a fixed cell, 2 runs (spin-polarised, cell with vacuum): 23 min (180 atoms, 16 k-points, 16 steps) and 40 min (216 atoms, 12 k-points, 9 steps) on 32 vCPUs.", "r²SCAN single point with band energies (216 atoms, 30 k-points, bands at 14 k-points, spin-polarised, cell with vacuum): 30 min on 32 vCPUs (Intel Xeon).", "r²SCAN single point with band energies, 4 runs (spin-polarised): from 10 s (36 atoms, 20 k-points, bands at 1 k-point) to 8.2 min (108 atoms, 18 k-points, bands at 22 k-points, cell with vacuum) on 16 vCPUs, summing to 13 min.", "HSE06 single point with band energies, 5 runs (36 atoms, 20 k-points, spin-polarised): from 82 s to 4.6 min (both of those: bands at 4 k-points) on 16 vCPUs, summing to 13 min.", "PBEsol+U single point, 6 runs (36 atoms, 6 k-points, spin-polarised): 14 to 22 s each on 4 vCPUs (Intel Xeon), summing to 2.0 min.", "PBEsol+U search for the lowest filling of the orbitals (36 atoms, 6 k-points, spin-polarised, light settings): 28 s on 4 vCPUs (Intel Xeon).", "HSE06 single point, 2 runs (72 atoms, 8 k-points, spin-polarised, cell with vacuum): 9.0 to 17 min each on 16 vCPUs.", "HSE06 single point (108 atoms, 6 k-points, spin-polarised, cell with vacuum): 17 min on 32 vCPUs (Intel Xeon).", "Together these used 174 vCPU-hours.", "These runs were for 4 cuts of its faces together."]}}